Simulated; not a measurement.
{"material": "Li2Rh3B2", "space_group": "Pbam (55)", "method": "Plane-wave PAW DFT in our DFT code, on a perfect, fully ordered crystal, which may really be disordered, or stable only at another pressure or temperature. The main method, r²SCAN, relaxed it at 0 K within its space group, and searched its primitive cell for a lower electronic or magnetic state. Its Fermi surface is in r²SCAN, PBEsol, LAK (the meta-GGA of Lebeda, Aschebrock and Kümmel), HSE06 and r²SCAN with spin–orbit coupling, all from that structure and any moments, with no further search. Spin–orbit coupling is left out unless it's named. The interpolated bands were cut into sheets at a row of energies, for a thermal mean at 295 K, and Chambers's formula was summed over the electrons' semiclassical orbits on them, without magnetic breakdown. Except in any section on phonons, the scattering isn't calculated. Every state is assumed to have either the same mean free path λ or the same relaxation time, whose size then cancels from the weak-field Hall coefficient. In r²SCAN with spin–orbit coupling the sheets are the program's coarser ones, since the run with the usual ones failed. The Hall tensors for assumed scattering in r²SCAN with spin–orbit coupling, at 295 K, and any bands' parts of them, come instead from further runs, in which our own code summed the weak-field limit of Chambers's formula over the sheets' triangles, with no orbits. Those sheets were cut at the usual accuracy, though in r²SCAN with spin–orbit coupling without the program's optional refinement.", "definitions": "The Hall tensor R is that of E = (R B) × J, and is negative for electrons. Its mean is a third of its trace. The Hall density is 1/|eR|, from that mean, and counts the carriers only for a single round pocket. ρλ is the resistivity times an equal path, and its mean is that of the mean conductivity. The Hall mobility is the size of the mean R over the mean resistivity, so in an anisotropic metal it mixes directions. It's left out where the anisotropy is extreme, or puts it above the mobility for every choice of axes. The ballistic conductance is per area of the named plane. x lies along a, y in the plane of a and b, and z at right angles to both.", "tests": "Our tests, as shares of a Hall tensor's largest component (or of 0.5e-10 m³/C, if that is more), for assumed scattering: in the main method, finer meshes and sheets moved about 4,000 metals' tensors at 0 K by a median 0.3%, about one in 100 by over 10%, and the worst by 56%. Our own sum over the triangles stands in for the orbits where the usual sheets failed, where ρλ differs over tenfold between directions, or where the tensors at 0 and 295 K lie very far apart. In PBEsol, VASP with BoltzTraP2 repeated 131 cells of up to 8 atoms within a median 2.5% for equal paths and 5% for equal times, though a tenth were over about 20% off, and the worst 73%. The finer settings moved the mean transverse magnetoresistance at 100 T nm by a median 0.3% of itself and up to 20%, where it's over 0.001%. HSE06's k-mesh is twice as coarse as the others', and neither it nor the phonons' meshes were tested.", "lab_check": "Our Hall coefficients missed their lab check, which was fixed beforehand for equal paths. In 15 nonmagnetic compounds at room temperature, two of them silicides and none an aluminide, the main method's differed from the measured ones by a median 59%, with one sign wrong, and 5 of 14 elements' signs were wrong too. For equal times the compounds' differed by 57%, with no sign wrong. With the phonons' own scattering they differed by 39%, with no sign wrong, in the 14 that gave a value. Most of the measurements are of films or were read off figures, and three doubtful ones were left out. Other studies of three of our worst misses, which we looked for only afterwards, differ from those used by up to tenfold and lie nearer to ours, so these figures may overstate our errors up to twofold.", "doubts": ["Some of these results are doubtful; see the notes after them."], "with_the_phonons'_scattering": "Its phonons weren't calculated, so its stability is unchecked too.", "Hall_coefficient_at_295_K_for_assumed_scattering_1e-10_m3_C": {"r²SCAN": {"equal_mean_free_paths": {"field along a": 5.75, "field along b": 4.69, "field along c": -9.11, "mean": 0.444}, "equal_relaxation_times": {"field along a": 5.81, "field along b": 3.83, "field along c": -10.2, "mean": -0.191}}, "PBEsol": {"equal_mean_free_paths": {"field along a": 4.96, "field along b": 4.03, "field along c": -9.07, "mean": -0.029}, "equal_relaxation_times": {"field along a": 5.46, "field along b": 3.51, "field along c": -10.0, "mean": -0.358}}, "LAK": {"equal_mean_free_paths": {"field along a": 6.13, "field along b": 5.05, "field along c": -8.51, "mean": 0.892}, "equal_relaxation_times": {"field along a": 6.05, "field along b": 4.1, "field along c": -10.3, "mean": -0.038}}, "HSE06": {"equal_mean_free_paths": {"field along a": 8.12, "field along b": 6.9, "field along c": -14.0, "mean": 0.346}, "equal_relaxation_times": {"field along a": 6.74, "field along b": 4.83, "field along c": -11.4, "mean": 0.058}}, "r²SCAN with spin–orbit coupling": {"equal_mean_free_paths": {"field along a": 5.78, "field along b": 4.77, "field along c": -9.39, "mean": 0.387}, "equal_relaxation_times": {"field along a": 5.59, "field along b": 3.81, "field along c": -10.5, "mean": -0.366}}}, "its_mean_for_equal_paths": {"sign": "It's within 0.05e-10 m³/C of zero in at least one method, so its sign is unsure.", "range_across_methods_1e-10_m3_C": 0.921, "as_percent_of_their_mean_size": 220.0, "equal_times_give_the_opposite_sign_in": ["r²SCAN", "r²SCAN with spin–orbit coupling"]}, "from_that_mean": {"LAK": {"sign": "as of holes", "Hall_density_1e22_per_cm3": 6.99, "Hall_density_per_atom": 0.769, "Hall_mobility_for_each_nm_of_path_cm2_V_s": 0.398}}, "by_band_in_r²SCAN_for_equal_paths": {"about": "The bands near the Fermi level, upwards in energy, but for those with next to no part. Two that a screw axis sticks together on a face of the zone count as one.", "bands": [{"percent_of_the_conductivity": 18.9, "part_of_the_mean_Hall_coefficient_1e-10_m3_C": 4.61}, {"percent_of_the_conductivity": 76.7, "part_of_the_mean_Hall_coefficient_1e-10_m3_C": -3.0}, {"percent_of_the_conductivity": 4.5, "part_of_the_mean_Hall_coefficient_1e-10_m3_C": -1.17}]}, "magnetoresistance": {"about": "The rise of the resistivity in a field, in % and to no finer than 0.001, for equal paths. It depends only on the field times the path. A mean is over fields and currents along x, y and z. These values have no lab check.", "transverse_mean": {"r²SCAN": {"100 T nm": 1.3, "1000 T nm": 34.0}, "PBEsol": {"100 T nm": 1.3, "1000 T nm": 34.0}, "LAK": {"100 T nm": 1.3, "1000 T nm": 34.0}, "HSE06": {"100 T nm": 1.1, "1000 T nm": 30.0}, "r²SCAN with spin–orbit coupling": {"100 T nm": 2.2, "1000 T nm": 50.0}}, "longitudinal_mean": {"r²SCAN": {"100 T nm": 0.34, "1000 T nm": 8.4}, "PBEsol": {"100 T nm": 0.33, "1000 T nm": 8.2}, "LAK": {"100 T nm": 0.35, "1000 T nm": 8.6}, "HSE06": {"100 T nm": 0.34, "1000 T nm": 9.0}, "r²SCAN with spin–orbit coupling": {"100 T nm": 0.3, "1000 T nm": 5.6}}, "in_r²SCAN_at_100_T_nm": {"field along x": {"current along x": 0.42, "current along y": 1.4, "current along z": 1.7}, "field along y": {"current along x": 1.2, "current along y": 0.49, "current along z": 1.6}, "field along z": {"current along x": 0.69, "current along y": 0.88, "current along z": 0.096}}}, "Fermi_surface": {"r²SCAN": {"rho_lambda_1e-16_ohm_m2": {"along a": 23.8, "along b": 27.2, "along c": 18.1, "mean": 22.4}, "mean_speed_1e5_m_s": 6.82, "ballistic_conductance_1e15_S_m2": {"(001)": 0.389, "(100)": 0.323, "(010)": 0.287, "(110)": 0.309, "(101)": 0.368, "(011)": 0.375, "(111)": 0.364}}, "PBEsol": {"rho_lambda_1e-16_ohm_m2": {"along a": 23.5, "along b": 27.0, "along c": 18.2, "mean": 22.3}, "mean_speed_1e5_m_s": 6.44, "ballistic_conductance_1e15_S_m2": {"(001)": 0.389, "(100)": 0.326, "(010)": 0.288, "(110)": 0.312, "(101)": 0.369, "(011)": 0.376, "(111)": 0.366}}, "LAK": {"rho_lambda_1e-16_ohm_m2": {"along a": 23.8, "along b": 27.1, "along c": 18.2, "mean": 22.4}, "mean_speed_1e5_m_s": 6.8, "ballistic_conductance_1e15_S_m2": {"(001)": 0.388, "(100)": 0.323, "(010)": 0.289, "(110)": 0.311, "(101)": 0.367, "(011)": 0.375, "(111)": 0.364}}, "HSE06": {"rho_lambda_1e-16_ohm_m2": {"along a": 26.0, "along b": 30.5, "along c": 17.9, "mean": 23.6}, "mean_speed_1e5_m_s": 8.2, "ballistic_conductance_1e15_S_m2": {"(001)": 0.385, "(100)": 0.298, "(010)": 0.259, "(110)": 0.287, "(101)": 0.362, "(011)": 0.372, "(111)": 0.357}}, "r²SCAN with spin–orbit coupling": {"rho_lambda_1e-16_ohm_m2": {"along a": 24.4, "along b": 27.9, "along c": 18.3, "mean": 22.8}, "mean_speed_1e5_m_s": 6.71, "ballistic_conductance_1e15_S_m2": {"(001)": 0.385, "(100)": 0.316, "(010)": 0.28, "(110)": 0.303, "(101)": 0.363, "(011)": 0.372, "(111)": 0.36}}}, "at_0_K": {"Hall_coefficient_1e-10_m3_C": {"r²SCAN": {"equal_mean_free_paths": {"field along a": 7.1, "field along b": 5.12, "field along c": -8.73, "mean": 1.16}, "equal_relaxation_times": {"field along a": 6.13, "field along b": 3.96, "field along c": -10.5, "mean": -0.132}}}, "largest_change_of_a_component_with_finer_meshes_and_sheets_in_r²SCAN": {"equal_mean_free_paths": {"1e-10_m3_C": 0.053, "percent_of_the_largest_component": 0.6}, "equal_relaxation_times": {"1e-10_m3_C": 0.019, "percent_of_the_largest_component": 0.2}}}, "copper_calculated_likewise": {"Hall_coefficient_at_295_K_1e-10_m3_C": {"with_the_phonons'_scattering": {"r²SCAN": -0.399, "PBEsol": -0.389, "RPBE": -0.477}, "equal_mean_free_paths": {"r²SCAN": -0.357, "PBEsol": -0.358, "LAK": -0.35, "HSE06": -0.375}, "equal_relaxation_times": {"r²SCAN": -0.452, "PBEsol": -0.453, "LAK": -0.444, "HSE06": -0.472}}, "transverse_magnetoresistance_at_100_T_nm_percent": {"r²SCAN": 0.027, "PBEsol": 0.027, "LAK": 0.027, "HSE06": 0.028}}, "structure_in_r²SCAN": {"conventional_cell": {"lengths_A": [5.7546, 9.4549, 2.8287], "angles_deg": [90.0, 90.0, 90.0]}, "primitive_vectors_A": [[5.7546, 0.0, 0.0], [0.0, 9.4549, 0.0], [0.0, 0.0, 2.8287]], "fractional_sites": [["Li", 0.1611, 0.4256, 0.0], ["Li", 0.8389, 0.5744, 0.0], ["Li", 0.3389, 0.9256, 0.0], ["Li", 0.6611, 0.0744, 0.0], ["Rh", 0.0, 0.0, 0.5], ["Rh", 0.5, 0.5, 0.5], ["Rh", 0.1663, 0.7215, 0.5], ["Rh", 0.8337, 0.2785, 0.5], ["Rh", 0.3337, 0.2215, 0.5], ["Rh", 0.6663, 0.7785, 0.5], ["B", 0.0632, 0.1688, 0.0], ["B", 0.9368, 0.8312, 0.0], ["B", 0.4368, 0.6688, 0.0], ["B", 0.5632, 0.3312, 0.0]]}, "notes_on_the_results": {"doubts": ["In HSE06 the program warned of a possible lower state, with a gap or unpaired spins, though true metals can get that warning too. None was searched for.", "The mean Hall coefficient's sign depends on the scattering: r²SCAN's for equal paths is the opposite of that for equal times, and so may be wrong.", "In r²SCAN its bands' parts of the mean Hall coefficient for equal paths nearly cancel, so unequal scattering could change even its sign."]}, "run_times": ["r²SCAN relaxation of the crystal, with a search for lower electronic states, in our DFT code (14 atoms): 170 s on 32 vCPUs (Intel Xeon).", "r²SCAN Fermi sheets at 295 K, with their orbits in a magnetic field, in our DFT code (14 atoms): 153 s on 16 vCPUs (AMD EPYC).", "r²SCAN Fermi sheets at 0 K, with their orbits in a magnetic field, in our DFT code, 2 runs (14 atoms): 25 to 153 s each on 16 vCPUs (AMD EPYC, Intel Xeon).", "PBEsol Fermi sheets at 295 K, with their orbits in a magnetic field, in our DFT code (14 atoms): 189 s on 16 vCPUs (Intel Xeon).", "LAK Fermi sheets at 295 K, with their orbits in a magnetic field, in our DFT code (14 atoms): 111 s on 16 vCPUs (Intel Xeon).", "HSE06 Fermi sheets at 295 K, with their orbits in a magnetic field, in our DFT code (14 atoms): 188 s on 16 vCPUs (Intel Xeon).", "r²SCAN with spin–orbit coupling Fermi sheets at 295 K, with their orbits in a magnetic field, in our DFT code, in which at least one calculation stopped for want of memory: 208 s on 16 vCPUs (Intel Xeon).", "r²SCAN with spin–orbit coupling Fermi sheets at 295 K, with their orbits in a magnetic field, in our DFT code (14 atoms): 141 s on 16 vCPUs (Intel Xeon).", "r²SCAN with spin–orbit coupling Fermi sheets at 295 K, for the sum over their triangles, in our DFT code (14 atoms): 65 s on 16 vCPUs (AMD EPYC)."]}